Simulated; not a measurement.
{"formula": "MgCdO2", "space_group": "Pmmn", "property": "band gap under pressure", "method": {"name": "r²SCAN, from cells of slightly less and more volume with the shape and atoms relaxed, at 0 K", "program": "dft", "known_error": "In our tests of r²SCAN on nine mostly stiff crystals without moments, the gap's dE/d ln V was on average 1.0 eV from the measured one and its dE/dP 7 meV per GPa, though a soft crystal's error per GPa can be many times that."}, "notes": ["The remaining notes are on the crystal's structure and ground state.", "The gap of an oxide of Zn, Cd, In or tetravalent Sn in r²SCAN is often half the real one."], "caution": "The crystal's structure or ground state is in some doubt; see the notes after the results.", "values": {"gap_slope_with_pressure_meV_per_GPa": 24.1, "gap_slope_with_log_volume_eV": -3.72, "least_direct_gap_slope_with_log_volume_eV": -4.74, "hydrostatic_bulk_modulus_GPa": 154}, "structure": {"origin_choice": 2, "cell": {"a": 3.12, "b": 4.499, "c": 6.416}, "sites": [["Mg", "2a", 0.25, 0.25, 0.115], ["Cd", "2a", 0.25, 0.25, 0.6302], ["O", "2b", 0.25, 0.75, 0.101], ["O", "2b", 0.25, 0.75, 0.6537]], "relaxed_in": "r²SCAN", "starting_structure": "a calculated one from the Open Quantum Materials Database"}, "ground_state": {"method": "r²SCAN", "program": "dft", "energy_above_hull_meV_per_atom": 69, "band_gap_eV": 1.71, "magnetic_order": "none"}, "notes_on_the_results": {"notes": ["With 2% less and more volume (steps of 0.02 in ln V), and the shape and atoms relaxed, the pressure changes by +3.22 and −2.95 GPa, which is a bulk modulus of 154 GPa. Each 1% of volume changes a by 0.36%, b by 0.34% and c by 0.30%.", "The r²SCAN gap changes by +75 meV when squeezed and by −74 meV when stretched, so dE/d ln V is −3.72 eV and dE/dP is 24.1 meV per GPa.", "The least direct gap changes by +96 meV when squeezed and by −94 meV when stretched, so its dE/d ln V is −4.74 eV and its dE/dP is 30.7 meV per GPa.", "The remaining notes are on the crystal's structure and ground state.", "Another structure of this formula, one from OQMD in space group R-3m, lies 10 meV per atom below the crystal."]}, "run_times": {"this_property": ["r²SCAN relaxation in a fixed cell, 6 runs (8 atoms, 420 k-points): from 5 s (1 step) to 10 s (4 steps) on 16 vCPUs (AMD EPYC), summing to 42 s.", "r²SCAN single point with band energies, 3 runs (8 atoms, bands at 80 k-points): from 5 s to 11 s (both of those: 108 k-points) on 4 vCPUs (AMD EPYC), summing to 21 s.", "Together these used 13 vCPU-minutes."]}}